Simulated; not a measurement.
{"formula": "CaMn2(P2O7)2", "space_group": "P1", "property": "refractive index and optical absorption", "method": {"name": "r²SCAN+U by independent particles, moved to HSE06's gap, without excitons, local fields, phonons or spin–orbit coupling", "program": "dft", "known_error": "We have no test on magnets, and in our tests on 54 other crystals with direct gaps over 1.2 eV, it missed the refractive index measured below the gap by 3% on average."}, "notes": ["In a magnet one shift for all transitions is crude, and those within an ion's own shell, which colour many such crystals, are missing.", "The onsets share the error of HSE06's gap. In our tests on 44 magnetic insulators of 3d metals, HSE06 missed the measured gap, mostly an edge of absorption, by 0.7 eV on average, and was usually too wide.", "Coordinates of k are in the reciprocal axes of the conventional cell.", "The remaining notes are on the crystal's structure and ground state.", "In our tests on oxides, the gap in r²SCAN with a U missed measured ones by 0.5 eV on average, and was about as often too wide as too narrow.", "r²SCAN+U can choose the wrong magnetic order, or give one to a crystal that really has none."], "caution": "The crystal's structure or ground state is in some doubt; see the notes after the results.", "values": {"refractive_index_at_long_wavelengths": 1.63, "electronic_permittivity": 2.67, "refractive_index_at_589_nm": 1.66, "refractive_index_at_589_nm_by_polarisation": {"at 43° from a": 1.58, "at 55° from c": 1.67, "at 24° from b": 1.73}, "birefringence_at_long_wavelengths": 0.122, "birefringence_at_589_nm": 0.146, "abbe_number": 27, "onset_of_direct_absorption_at_1_per_μm_eV": 3.59, "onset_above_band_gap_eV": 0.39, "onset_of_direct_absorption_at_10_per_μm_eV": 4.3, "direct_absorption_at_589_nm_per_μm": 0, "efficiency_of_an_ideal_solar_cell_0.5_μm_thick_by_direct_absorption_percent": 1.0}, "structure": {"cell": {"a": 5.223, "b": 6.018, "c": 10.263, "alpha": 74.87, "beta": 86.92, "gamma": 74.64}, "sites": [["Ca", "1a", -0.0006, 0.0036, -0.0009], ["Mn", "1a", 0.0772, 0.9471, 0.6351], ["Mn", "1a", 0.0941, 0.5938, 0.2806], ["P", "1a", 0.2138, 0.4431, 0.5893], ["P", "1a", 0.5203, 0.045, 0.7798], ["P", "1a", 0.6461, 0.5006, 0.1226], ["P", "1a", 0.9319, 0.118, 0.3301], ["O", "1a", 0.0187, 0.9385, 0.2433], ["O", "1a", 0.0345, 0.2784, 0.5969], ["O", "1a", 0.0948, 0.6236, 0.6692], ["O", "1a", 0.1367, 0.2626, 0.3172], ["O", "1a", 0.274, 0.5605, 0.4439], ["O", "1a", 0.3688, 0.0969, 0.9009], ["O", "1a", 0.354, 0.6325, 0.114], ["O", "1a", 0.4173, 0.8784, 0.7177], ["O", "1a", 0.4884, 0.2885, 0.6595], ["O", "1a", 0.6639, 0.3003, 0.2669], ["O", "1a", 0.7583, 0.373, 0.018], ["O", "1a", 0.8205, 0.9628, 0.8032], ["O", "1a", 0.8151, 0.6647, 0.1477], ["O", "1a", 0.8724, -0.0009, 0.4724]], "relaxed_in": "r²SCAN+U (U = 1.7 eV on Mn)", "starting_structure": "a calculated one from the Alexandria database"}, "ground_state": {"method": "r²SCAN+U", "program": "dft", "energy_above_hull_meV_per_atom": 42, "magnetic_order": "ferromagnetic", "kind_of_order_is_decided_in_this_method": false}, "notes_on_the_results": {"notes": ["Every transition is moved up by 1.52 eV, which makes the least direct gap 3.25 eV, as in HSE06. The band gap in HSE06 is 3.20 eV, and without phonons nothing is absorbed between the two.", "The transition across r²SCAN+U's least direct gap, at the zone-boundary point k = (0.5, 0, 0), is forbidden or nearly so: its Kane energy 2|p|²/m is under 0.01 eV. No transition at that point up to 3.0 eV higher has a mean Kane energy of 1 eV.", "Direct absorption that is under 1 per μm, but can still matter in a thick piece, begins at the least direct gap of 3.25 eV.", "Some polarisation reaches 1 per μm at 3.57 eV, and at 3.81 eV all of them do, a spread of 0.24 eV. The first polarisation lies at 37° from a and the last at 42° from c, 74° apart.", "Up to 10 eV, the mean ε₂, smoothed by 0.1 eV, has peaks of 0.79 at 4.4 eV, 0.79 at 5.1 eV, 1.3 at 7.0 eV and 1.1 at 8.0 eV.", "Sunlight (AM1.5G) offers 1.1 mA/cm² above the band gap of 3.20 eV, of which a film 500 nm thick on a mirror, with no reflection at its front, absorbs 0.4 by direct transitions. With only the radiative loss of a perfect absorber with that gap, a film's efficiency would be 1.0%.", "The remaining notes are on the crystal's structure and ground state.", "Another structure of this formula, one from the Materials Project in space group P1 too but with its atoms arranged differently, lies 14 meV per atom below the crystal.", "The magnetic order is undecided, since the lowest states are too close to rank with confidence."]}, "run_times": {"this_property": ["HSE06 single point with band energies (21 atoms, 24 k-points, bands at 5 k-points, spin-polarised): 60 s on 16 vCPUs (AMD EPYC).", "r²SCAN+U single point with independent-particle optics (21 atoms, 144 k-points, 155 bands, k·p interpolation between the k-points, spin-polarised): 2.2 min on 16 vCPUs (AMD EPYC).", "r²SCAN+U single point with independent-particle optics (21 atoms, 144 k-points, 1 k-point for the optics, 46 empty bands, spin-polarised): 2.0 min on 16 vCPUs (AMD EPYC).", "Together these used 85 vCPU-minutes."]}}